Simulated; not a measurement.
{"formula": "Ce3Ag4Sn4", "space_group": "Immm", "property": "orbital make-up of the electronic states", "method": {"name": "r²SCAN, with Löwdin's projections of the states", "program": "our DFT code", "known_error": "In our tests on 61 crystals, our DFT code and VASP agreed within 0.05 eV on a centre and 1 point on a share nine times in ten, but another choice of orbitals often changes a share by 10 to 60% of itself, and typically moves a centre by 0.1 eV, or by 0.3 for an early metal's d and 0.7 for a metal's p."}, "notes": ["Our DFT code projects the states on free atoms' orbitals, made orthogonal by Löwdin's method, and our own script averages over energy, so counts and shares are approximate.", "The values leave out spin–orbit coupling.", "The remaining notes are on the crystal's structure and ground state.", "r²SCAN leaves the 4f electron of trivalent Ce at the Fermi level, which can make an insulator a metal. A partly filled 4f shell has several states in r²SCAN, and a calculation can end in one that is up to 0.1 eV per atom above the lowest.", "r²SCAN can give a metal moments that are too large, or that the real one lacks, and can choose the wrong order."], "structure": {"cell": {"a": 4.717, "b": 7.391, "c": 15.652}, "sites": [["Ce", "2a", 0, 0, 0], ["Ce", "4j", 0.5, 0, 0.3689], ["Ag", "8l", 0, 0.3073, 0.3311], ["Sn", "4h", 0, 0.193, 0.5], ["Sn", "4i", 0, 0, 0.2161]], "relaxed_in": "r²SCAN", "starting_structure": "a calculated one from the Materials Project"}, "values": {"filled_shells": null, "shares_at_the_fermi_level_percent": null}, "ground_state": {"method": "r²SCAN", "program": "our DFT code", "energy_above_hull_meV_per_atom": 0, "magnetic_order": "antiferromagnetic"}, "notes_on_the_results": {"notes": ["A run for this analysis departs from the ground state's: a moment differs by 2.04 μB. So one of the two isn't converged, or they are in different states. For that reason its figures, which follow, don't count as the crystal's values. Filled states per atom, of the shells that this analysis covers, with their centre, and in brackets their mean energies around the 10% and the 90% mark: Ce 5d, 2.1 electrons at −2.09 eV (−6.59 to −0.39); Ce 4f, 1.2 electrons at −0.40 eV (−1.12 to −0.21); Ag 4d, 9.8 electrons at −5.03 eV (−5.69 to −4.11); Sn 5s, 1.4 electrons at −7.48 eV (−8.71 to −3.23); Sn 5p, 3.1 electrons at −2.20 eV (−5.36 to −0.65). Energies are from the Fermi level, and states are counted down to −12 eV, or −17 for Ce 5d, Sn 5s and Sn 5p. A shell may have gaps between its marks, and a little weight in a distant band can pull either one far out. The d shell of Ce is wide enough to take in part of its neighbours' states, so its count can be too high.", "A run for this analysis departs from the ground state's: a moment differs by 2.04 μB. So one of the two isn't converged, or they are in different states. For that reason its figures, which follow, don't count as the crystal's values. States at the Fermi level, per eV and per atom of each element: Ce 5d 0.437, Ce 4f 0.245, Ag 4d 0.050, Sn 5s 0.013 and Sn 5p 0.241. So the states there are 38% Ce 5d, 21% Ce 4f, 6% Ag 4d, 2% Sn 5s, 28% Sn 5p and 5% in other orbitals. The d shell of Ce is wide enough to take in part of its neighbours' states, so its share can be too high. All the states, of both spins, per eV and atom: 0.311 at the Fermi level. Below it they average 0.654 over 0.3 eV and 0.813 over 1.5 eV, and above it 0.245 and 1.494. Within 1.5 eV of the Fermi level, and averaged over about 0.1 eV, that density is highest (5.31) at the upper end of that range. It is lowest (0.23) at +0.15 eV."]}, "run_times": {"this_property": ["Our DFT code, r²SCAN single point with density of states, with its SCF unconverged, 2 runs (22 atoms, 800-point k-mesh for the density of states, spin-polarised): 6.3 min (144 k-points) and 16 min (384 k-points) on 16 vCPUs (AMD EPYC).", "Our DFT code, r²SCAN single point with density of states, 2 runs (22 atoms, 800-point k-mesh for the density of states, spin-polarised): 26 min (144 k-points) and 63 min (384 k-points) on 32 vCPUs.", "Together these used 53 vCPU-hours."]}}